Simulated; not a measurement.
{"formula": "CdInPSe", "space_group": "R3m", "property": "point defect", "of": {"defect": "Sn on In's site"}, "method": {"name": "r²SCAN+rVV10 supercell at one k-point, searched from several starting structures in PBEsol, corrected for its size, and set against HSE06's band edges", "program": "VASP 6.6.1, with our DFT code for the band edges and the permittivity, and pydefect 0.10.1 for the correction"}, "notes": ["Charges from +1 to −1 were calculated, in a supercell of 48 atoms whose images lie 11.2 Å apart. There, at one mean-value k-point, away from Γ, VASP relaxed eleven defect structures with PBEsol, and then, with r²SCAN+rVV10, the best at each charge that the defect held. A relaxation stops, often at its first step in the second functional, once it is predicted to gain under 4 meV more in the first or 8 meV in the second, and that gain is counted. One that runs out of steps may have up to 50 meV left. The size correction (after Kumagai and Oba) uses a static permittivity of 11.3 to 11.4 by axis.", "Only the nearest neighbours are listed, so longer bonds may be left out."], "caution": "Some of these results are doubtful; see the notes after them.", "values": {"host_band_gap_eV": 1.36, "stable_charges": [1, 0], "transition_levels": [{"charges": "+1/0", "above_valence_band_eV": 1.35, "below_conduction_band_eV": 0.01, "kind": "shallow donor"}], "formation_energy_with_fermi_level_at_valence_band_top_eV": {"+1": -0.83, "0": 0.52}, "formation_energy_with_fermi_level_in_mid_gap_eV": -0.15, "growth_for_these_energies": {"favours_the_defect": "most", "chemical_potentials_from_elements_at_0_K_eV": {"Sn": 0.0, "In": -0.58}, "in_equilibrium_with": ["the phases into which the crystal would decompose, in its place", "solid InP from the Materials Project", "solid SnP from our own calculations"]}}, "structure": {"cell": {"a": 4.211, "c": 20.953}, "sites": [["Cd", "3a", 0, 0, 0], ["In", "3a", 0, 0, 0.4903], ["P", "3a", 0, 0, 0.1207], ["Se", "3a", 0, 0, 0.6165]], "relaxed_in": "r²SCAN+rVV10", "starting_structure": "a calculated one, made by putting other elements into a structure from the Materials Project or the Crystallography Open Database and relaxing it with the learned potential PET-OMat"}, "ground_state": {"method": "r²SCAN+rVV10", "program": "our DFT code", "energy_above_hull_meV_per_atom": 18, "magnetic_order": "none"}, "notes_on_the_results": {"notes": ["Aligned by the mean electrostatic potential, HSE06's valence-band top lies 0.24 eV below r²SCAN+rVV10's, and its conduction-band bottom 0.17 eV above r²SCAN+rVV10's, whose gap is 0.96 eV with the supercell's settings. Unless it is said below, a deep level stays put while those edges move, so its depth changes by that edge's shift.", "The level (+1/0) is shallow: no deeper state of its electron was found by a search that began in PBEsol, and a hydrogen-like model with a calculated band mass of 0.098 free-electron masses binds it by roughly 0.01 eV.", "At a charge of +1, it has 3 P at 2.52 Å and 1 Se at 2.61 Å, where In had 3 P at 2.55 Å and 1 Se at 2.64 Å.", "These energies put the crystal 18 meV per atom above its competing phases of other formulas, which is within the functional's error, so it is taken as level with them, which narrows the chemical potentials' range or fixes them.", "With the Fermi level at the valence-band top, the formation energy is 2.92 eV at a charge of −1. By these runs that charge is never stable, and in a larger cell the defect may not keep it.", "With the Fermi level less than 0.83 eV above the valence-band top its energy is below zero, so it would form until it had pushed the Fermi level back.", "The remaining notes are on the crystal's structure and ground state.", "At its size, the gap in r²SCAN+rVV10 is typically 20 to 40% too narrow, by our tests, and can be under half the real one."], "on_the_method": {"known_error": "Twenty donors' levels were 0.15 eV from measured ones on average, but the seven deeper than 0.1 eV were 0.4 off and the worst 1.4; formation energies were 0.5 eV off for Schottky and Frenkel pairs, nearly all in halides, and a like calculation of neutral oxygen vacancies was 0.8 eV off."}}, "run_times": {"this_property": ["Our DFT code, r²SCAN single point, 2 runs (4 atoms): 6 s (108 k-points) and 8 s (392 k-points) on 4 vCPUs (AMD EPYC).", "Our DFT code, r²SCAN single point with band energies, 5 runs (4 atoms): from 7 s (242 k-points, bands at 12 k-points) to 17 s (242 k-points, bands at 150 k-points) on 4 vCPUs (AMD EPYC), summing to 50 s.", "Our DFT code, HSE06 single point with band energies (4 atoms, 196 k-points, bands at 1 k-point): 36 s on 16 vCPUs (AMD EPYC).", "Our DFT code, r²SCAN DFPT Γ-point phonons, permittivity and Born charges with their ground state (4 atoms, 242 k-points, 1,323-point k-mesh for the density and further k-points of its own for the field's response): 41 s on 16 vCPUs (AMD EPYC).", "pydefect, finite-size charge corrections, 14 runs: 2 to 4 s each on 4 vCPUs (AMD EPYC), summing to 37 s.", "Its runs, timed or not, include those on the perfect crystal, and any on an element, but not those behind its hull of competing phases."]}}